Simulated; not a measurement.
{"subject": "3C-SiC with In on 0.926% of the C sites (4.5×10²⁰ cm⁻³)", "series": ["Dopants on 0.926% of the C sites of 3C-SiC (4.5×10²⁰ cm⁻³)", "In on C in 3C-SiC"], "host": {"name": "3C-SiC", "space_group": "F-43m", "conventional_vectors_ang": {"a": [4.357, 0.0, 0.0], "b": [0.0, 0.0, 4.357], "c": [0.0, -4.357, 0.0]}, "about": "Its lattice was relaxed beforehand in our DFT code, with r²SCAN.", "conduction_edge_at": "X", "valence_edge_at": "Γ"}, "cell": {"about": "One neutral dopant in a periodic cell with the undoped lattice, so the dopants form an ordered array, all of them substitutional, with no pairs, clusters or compensating defects. It doesn't show whether so much can be dissolved, or how much of it would be active in a real sample. In particular, one neutral dopant can't form a negative DX centre by taking another's electron.", "formula": "Si108C107In", "nearest_dopants_apart_ang": 13.1, "vectors_ang": [[13.07, 0.0, 0.0], [0.0, 13.07, 0.0], [0.0, 0.0, 13.07]]}, "structure": {"method": "r²SCAN in VASP 6.6.1 (our patched build), on a k-mesh of 3×3×3, through Γ, with our own optimiser. PBEsol first relaxed 6 starts with no symmetry in a cell of 64 atoms: the dopant on its site, with its neighbours moved out or in, with a bond broken in either of two ways, and shaken. r²SCAN then relaxed the lowest few there, each with the symmetry that it nearly had, and the best once more with no symmetry and a bond stretched. The lowest, and up to three others that might be lower at this concentration, were then relaxed in this cell. A form with less symmetry is taken only if it's lower by about 0.03 eV. In r²SCAN, a dopant whose valence differs from the replaced atom's began with a moment, and unless one is given lost it, or was lower without it. A hybrid's own relaxation, which wasn't run, might trap a carrier that this leaves free.", "site": "C site, beside 4 Si", "point_group": "-43m", "keeps_the_site's_symmetry": true, "dopant's_move_ang": 0.0, "bonds_ang": ["Si 2.292", "Si 2.292", "Si 2.292", "Si 2.292"], "moment_bohr_magnetons": 1.0, "the_replaced_atom's_bonds_ang": ["Si 1.887", "Si 1.887", "Si 1.887", "Si 1.887"], "atoms_near_the_dopant_ang": ["In 0.000 0.000 0.000", "Si -1.324 -1.324 -1.324", "Si 1.323 1.324 -1.324", "Si 1.324 -1.324 1.324", "Si -1.324 1.324 1.324", "C 0.005 2.258 2.258", "C -0.005 2.258 -2.258", "C -0.005 -2.258 2.258", "C 0.005 -2.258 -2.258", "C 2.258 0.005 2.258", "C 2.258 -0.005 -2.258", "C 2.258 2.258 0.005", "C 2.258 -2.258 -0.005", "C -2.258 -0.005 2.258", "C -2.258 0.005 -2.258", "C -2.258 2.258 -0.005", "C -2.258 -2.258 0.005", "Si 1.094 -3.284 -1.094", "Si 1.094 -1.094 -3.284", "Si -1.094 1.094 -3.284", "Si -1.094 3.284 -1.094", "Si -1.094 -3.284 1.094", "Si -1.094 -1.094 3.284", "Si 1.094 1.094 3.284", "Si 1.094 3.284 1.094", "Si 3.284 1.094 1.094", "Si 3.284 -1.094 -1.094", "Si -3.284 1.094 -1.094", "Si -3.284 -1.094 1.094"]}, "lattice_strain": {"method": "r²SCAN in VASP 6.6.1 (our patched build): the doped cell's stress, less the undoped cell's and corrected for the plane waves' cutoff and the forces left on its atoms, over the host's stiffness. This is the strain that would free the cell, to first order, averaged over the dopant's orientations. It includes the free carriers' own effect. The bands below are at the undoped lattice, and the gap's further change is the undoped host's under this strain, in r²SCAN.", "known_error": "Against measured lattices, for 17 dopants in Si, Ge, diamond, GaAs, GaSb and two oxides, the median error in the strain over the dopants' density was 0.25 Å³, or 9%, with every sign right, which passed our check. In those oxides, Nb's in SrTiO₃ was 1% too large, and Sn's in In₂O₃ 37% too small. It has no layered host.", "mean_linear_strain_percent": 0.333, "linear_strain_over_the_dopants'_density_ang3": 7.43, "gap's_further_change_eV": 0.006}, "bands": {"method": "Each method is a self-consistent run in VASP 6.6.1 (our patched build) on the structure above, with a Gaussian smearing of 0.08 eV and no spin–orbit coupling. Our own script unfolds its orbitals by projecting them on the host's Bloch states. A doped cell's band edge is where most of the weight of the host's edge state has gone, so the dopant's own states may lie in the gap beyond it. Where the dopant splits degenerate states, an edge or valley is the mean of those that fold onto one k-point of the cell. Changes are from the same cell with no dopant, and an edge's own shift is against the mean potential at the cores of the host's atoms beyond the dopant's neighbours. A share on an atom is that of the weight within all the atoms' spheres. Carriers count as free where over half of their orbital (or 35%, if that gives a whole number of them) lies on the host's few states nearest the edge, or nearly all on its nearest dozen, and the edge itself holds some. Two filled orbitals that share one such state evenly count as one. The plane waves reach 430 eV, with the PAW files C_GW, In_d_GW and Si_GW. The array folds host states near the valence edge onto each other, and the dopant's self-consistent potential mixes them. The scattering potential is the root-mean-square matrix element between those that first become nearly level, about 0.05 eV from the edge and 0.48 Å⁻¹ apart, times the cell's volume. Where a second band is nearly level at the same wavevector, the mean includes the element with it too, which may be zero by symmetry. In the Born approximation the rate of scattering between them goes as its square. It isn't a mobility, and says nothing of scattering between other states. It's left out where the dopant mixes them strongly with further levels. Levels are from the doped cell's valence edge, and their ranges are over the k-points that were run. The dopant's own are the states with over a quarter of their weight on it, within the energies that were looked at.", "known_error": "Which of a dopant's carriers are bound, and its own levels, weren't checked against measurements, and one dopant in a cell can't be a mixture of charge states. Mo on 6.25% of In₂O₃'s In sites has no free electrons here in HSE06, though measured Mo-doped films have 2 to 5×10²⁰ cm⁻³. In our tests on F in ZnO and Al in Si, a cutoff of 620 eV with finer grids moved the meta-GGAs' change of gap, Fermi level and mass by at most 1%. For Al in 54 atoms of Si, a finer k-mesh moved HSE06's by 3%, 1% and under 1%. The array's shape matters. For 147 dopants in two shapes of cell, scaled to one concentration, r²SCAN's change of gap differed by a median of 0.012 eV (28% of it), and for one in ten by over 0.04 eV, or more than its own size.", "r²SCAN, a meta-GGA": {"k_mesh": "4×4×4, shifted off Γ", "spin": "It was started with a moment, and the array's moments are all parallel. An edge's level is the two spins' mean.", "outcome": "It gives no free carriers to the host's bands. The Fermi level lies in a partly filled band of the dopant's own making.", "moment_bohr_magnetons": {"cell": 1.0, "in_the_dopant's_sphere": 0.21, "in_its_neighbours'": 0.18}, "undoped_gap_eV": 1.72, "gap_change_eV": 0.076, "conduction_edge": {"shift_eV": 0.009, "weight_kept_percent": 97, "on_the_dopant_percent": 1.8, "split_in_the_minority_spin_between": [{"shift_eV": -0.062, "weight_percent": 32}, {"shift_eV": 0.048, "weight_percent": 66}], "minority_spin_over_majority_eV": 0.006}, "valence_edge": {"shift_eV": -0.066, "weight_kept_percent": 90, "on_the_dopant_percent": 0.5, "minority_spin_over_majority_eV": 0.006}, "valence_band_at_the_level_that_one_hole_for_each_dopant_would_reach": {"slope_over_the_undoped_band's": 0.96, "at_each_pair_of_k_points": [0.97, 0.98, 0.97, 0.95], "with_only_the_seven_nearest_put_down_to_the_array": 0.96, "with_the_array's_own_slowing": 0.92, "weight_kept_percent": 84, "on_the_dopant_percent": 0.3, "on_the_replaced_atom_when_undoped_percent": 0.7}, "scattering_potential_for_holes_eV_ang3": 76.0, "impurity_bands_in_the_gap": [{"spin": "majority", "mean_eV": 1.21, "range_eV": [1.15, 1.28], "filled_percent": 100, "on_the_dopant_percent": 30, "on_its_neighbours_percent": 24, "can_hold_electrons": 3}, {"spin": "minority", "mean_eV": 1.48, "range_eV": [1.42, 1.55], "filled_percent": 67, "on_the_dopant_percent": 31, "on_its_neighbours_percent": 25, "can_hold_electrons": 3}], "dopant's_own_levels": [{"shell": "p", "lies": "in the gap", "spin": "majority", "mean_eV": 1.21, "range_eV": [1.16, 1.27], "filled_percent": 100, "on_the_dopant_percent": 30}, {"shell": "p", "lies": "in the gap", "spin": "minority", "mean_eV": 1.48, "range_eV": [1.42, 1.54], "filled_percent": 67, "on_the_dopant_percent": 31}], "energies_looked_at_eV": [-1.2, 5.3]}, "TASK, a meta-GGA made for band gaps": {"k_mesh": "4×4×4, shifted off Γ", "spin": "It was started with a moment, and the array's moments are all parallel. An edge's level is the two spins' mean.", "outcome": "It gives no free carriers to the host's bands. The Fermi level lies in a partly filled band of the dopant's own making.", "moment_bohr_magnetons": {"cell": 1.0, "in_the_dopant's_sphere": 0.27, "in_its_neighbours'": 0.19}, "undoped_gap_eV": 1.99, "gap_change_eV": 0.071, "conduction_edge": {"shift_eV": 0.003, "weight_kept_percent": 97, "on_the_dopant_percent": 1.4, "split_in_the_minority_spin_between": [{"shift_eV": -0.088, "weight_percent": 32}, {"shift_eV": 0.053, "weight_percent": 65}], "minority_spin_over_majority_eV": 0.008}, "valence_edge": {"shift_eV": -0.068, "weight_kept_percent": 90, "on_the_dopant_percent": 0.4, "minority_spin_over_majority_eV": 0.007}, "valence_band_at_the_level_that_one_hole_for_each_dopant_would_reach": {"slope_over_the_undoped_band's": 0.96, "at_each_pair_of_k_points": [0.97, 0.98, 0.97, 0.95], "with_only_the_seven_nearest_put_down_to_the_array": 0.96, "with_the_array's_own_slowing": 0.92, "weight_kept_percent": 84, "on_the_dopant_percent": 0.3, "on_the_replaced_atom_when_undoped_percent": 0.7}, "scattering_potential_for_holes_eV_ang3": 79.0, "impurity_bands_in_the_gap": [{"spin": "majority", "mean_eV": 1.33, "range_eV": [1.27, 1.4], "filled_percent": 100, "on_the_dopant_percent": 31, "on_its_neighbours_percent": 24, "can_hold_electrons": 3}, {"spin": "minority", "mean_eV": 1.62, "range_eV": [1.56, 1.7], "filled_percent": 67, "on_the_dopant_percent": 31, "on_its_neighbours_percent": 25, "can_hold_electrons": 3}], "dopant's_own_levels": [{"shell": "p", "lies": "in the gap", "spin": "majority", "mean_eV": 1.33, "range_eV": [1.28, 1.38], "filled_percent": 100, "on_the_dopant_percent": 31}, {"shell": "p", "lies": "in the gap", "spin": "minority", "mean_eV": 1.62, "range_eV": [1.56, 1.68], "filled_percent": 67, "on_the_dopant_percent": 31}], "energies_looked_at_eV": [-1.2, 5.6]}, "LAK, a meta-GGA made for gaps and bonding": {"k_mesh": "4×4×4, shifted off Γ", "spin": "It was started with a moment, and the array's moments are all parallel. An edge's level is the two spins' mean.", "outcome": "It gives no free carriers to the host's bands. The Fermi level lies in a partly filled band of the dopant's own making.", "moment_bohr_magnetons": {"cell": 1.0, "in_the_dopant's_sphere": 0.29, "in_its_neighbours'": 0.18}, "undoped_gap_eV": 2.135, "gap_change_eV": 0.059, "conduction_edge": {"shift_eV": -0.006, "weight_kept_percent": 97, "on_the_dopant_percent": 1.6, "split_in_the_minority_spin_between": [{"shift_eV": -0.1, "weight_percent": 32}, {"shift_eV": 0.044, "weight_percent": 66}], "minority_spin_over_majority_eV": 0.007}, "valence_edge": {"shift_eV": -0.065, "weight_kept_percent": 90, "on_the_dopant_percent": 0.4, "minority_spin_over_majority_eV": 0.007}, "valence_band_at_the_level_that_one_hole_for_each_dopant_would_reach": {"slope_over_the_undoped_band's": 0.96, "at_each_pair_of_k_points": [0.97, 0.97, 0.96, 0.94], "with_only_the_seven_nearest_put_down_to_the_array": 0.96, "with_the_array's_own_slowing": 0.92, "weight_kept_percent": 85, "on_the_dopant_percent": 0.3, "on_the_replaced_atom_when_undoped_percent": 0.7}, "scattering_potential_for_holes_eV_ang3": 74.0, "impurity_bands_in_the_gap": [{"spin": "majority", "mean_eV": 1.31, "range_eV": [1.26, 1.37], "filled_percent": 100, "on_the_dopant_percent": 31, "on_its_neighbours_percent": 25, "can_hold_electrons": 3}, {"spin": "minority", "mean_eV": 1.65, "range_eV": [1.59, 1.71], "filled_percent": 67, "on_the_dopant_percent": 31, "on_its_neighbours_percent": 27, "can_hold_electrons": 3}], "dopant's_own_levels": [{"shell": "p", "lies": "in the gap", "spin": "majority", "mean_eV": 1.31, "range_eV": [1.26, 1.36], "filled_percent": 100, "on_the_dopant_percent": 31}, {"shell": "p", "lies": "in the gap", "spin": "minority", "mean_eV": 1.65, "range_eV": [1.59, 1.69], "filled_percent": 67, "on_the_dopant_percent": 31}], "energies_looked_at_eV": [-1.2, 5.7]}, "no_result": {"HSE06": "It wasn't run in this cell."}, "agreement": "The methods agree on the number of free carriers. At the undoped lattice the gap widens in r²SCAN, TASK and LAK."}, "run_times": ["PBEsol relaxation of a doped cell in VASP, 6 runs (64 atoms): 135 to 499 s each on 8 vCPUs (AMD EPYC).", "r²SCAN relaxation of a doped cell in VASP (64 atoms): 1,310 s on 16 vCPUs (AMD EPYC).", "r²SCAN relaxation of a doped cell in VASP, 2 runs (64 to 216 atoms): 2,197 to 4,757 s each on 32 vCPUs (AMD EPYC, Intel Xeon).", "r²SCAN stress of the doped cell in VASP (216 atoms): 3,129 s on 32 vCPUs (Intel Xeon).", "r²SCAN stress of the undoped cell in VASP (216 atoms): 1,620 s on 32 vCPUs (AMD EPYC).", "r²SCAN bands of the doped cell in VASP (216 atoms): 4,816 s on 32 vCPUs (Intel Xeon).", "r²SCAN bands of the undoped cell in VASP (216 atoms): 1,839 s on 32 vCPUs (AMD EPYC).", "TASK bands of the doped cell in VASP (216 atoms): 4,203 s on 32 vCPUs (Intel Xeon).", "TASK bands of the undoped cell in VASP (216 atoms): 2,108 s on 32 vCPUs (AMD EPYC).", "LAK bands of the doped cell in VASP (216 atoms): 3,256 s on 32 vCPUs (AMD EPYC).", "LAK bands of the undoped cell in VASP (216 atoms): 2,272 s on 32 vCPUs (AMD EPYC)."]}